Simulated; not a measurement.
{"formula": "CaIrSiO6", "space_group": "P-31c", "property": "electronic permittivity and Born charges", "method": {"name": "HSE06 perturbation theory, with the ions held, on the structure from r²SCAN, in its magnetic order and averaged over that order's domains", "program": "dft", "known_error": "In our tests of HSE06 on 15 magnetic insulators, beside four in which it gave no value or didn't finish, the electronic permittivity was typically 6% from the measured one, and no crystal's mean error was much over 10%, except in two compounds of Eu, whose values were 20 and 51% too high, but no tested crystal had a moment on a 4d or 5d metal."}, "notes": ["The indices and the reflectance, at normal incidence, hold well below the gap and above the vibrations, and the polarisability is by Clausius and Mossotti's relation. A single permittivity is a mean over directions, and the single index and the reflectance follow from the mean electronic permittivity. The principal indices are listed lowest first, and the birefringence is their spread.", "Tensors have x along a and y in the plane of a and b, and a Born tensor is that of the atom at its site's listed position, with a row for each direction of the field.", "The structure's stability wasn't tested in HSE06.", "The values leave out spin–orbit coupling.", "The remaining notes are on the crystal's structure and ground state.", "The magnetic orders were compared without spin–orbit coupling, which is strong on Ir, and can change which is lowest.", "r²SCAN can choose the wrong magnetic order, or give one to a crystal that really has none."], "caution": "Some of these results are doubtful; see the notes after them.", "values": {"electronic_permittivity": 5.33, "refractive_index": 2.31, "principal_refractive_indices": [1.898, 2.487, 2.487], "birefringence": 0.59, "reflectance_below_the_gap": 0.156, "electronic_polarisability_Å3_per_formula_unit": 14.9, "electronic_permittivity_tensor": [[6.19, 0, 0], [0, 6.19, 0], [0, 0, 3.6]], "born_charges_e": [{"site": "Ca", "mean": 2.75, "tensor": [[2.27, 0.68, 0], [-0.68, 2.27, 0], [0, 0, 3.72]]}, {"site": "Ir", "mean": 5.19, "tensor": [[6.03, 0, 0], [0, 6.03, 0], [0, 0, 3.51]]}, {"site": "Si", "mean": 4.36, "tensor": [[6.31, 0, 0], [0, 6.31, 0], [0, 0, 0.48]]}, {"site": "O", "mean": -2.05, "tensor": [[-3.14, -0.58, 0.72], [-0.88, -1.73, 0.19], [0.67, -0.2, -1.29]]}]}, "structure": {"cell": {"a": 4.924, "c": 10.038}, "sites": [["Ca", "2b", 0, 0, 0], ["Ir", "2c", "1/3", "2/3", 0.25], ["Si", "2d", "2/3", "1/3", 0.25], ["O", "12i", 0.0218, 0.3805, 0.65]], "relaxed_in": "r²SCAN", "starting_structure": "a calculated one from the Alexandria database"}, "ground_state": {"method": "r²SCAN", "program": "dft", "energy_above_hull_meV_per_atom": 73, "magnetic_order": "antiferromagnetic", "kind_of_order_is_decided_in_this_method": false}, "notes_on_the_results": {"notes": ["Where the gap without exact exchange is narrow or closed, as it is here, HSE06's electronic permittivity can be far off.", "The remaining notes are on the crystal's structure and ground state.", "The magnetic order is undecided, since the states that were compared may fill their orbitals differently.", "Without a U, the gap in r²SCAN of a compound with moments on an open d shell can be several times too narrow."]}, "run_times": {"this_property": ["HSE06 single point (36 atoms, 24 k-points, spin-polarised): 2.4 min on 16 vCPUs (Intel Xeon).", "HSE06 DFPT permittivity and Born charges with their ground state (36 atoms, 24 k-points, further k-points of its own for the field's response, spin-polarised): 17 min on 32 vCPUs (Intel Xeon).", "Together these used 9.6 vCPU-hours."]}}